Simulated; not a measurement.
{"formula": "Co2MnO6", "space_group": "P-1", "property": "electric field gradients and quadrupole couplings", "method": {"name": "r²SCAN+U+rVV10 (U = 2.3 eV on Co and 1.7 eV on Mn)", "program": "dft", "known_error": "In our tests on 74 crystals, none a known magnet or with a U, 83 quadrupole couplings lay typically 10% from the measured ones, but small ones can be far off, and in four salts with nearly degenerate d orbitals Fe's Mössbauer splittings were mostly 1.6 to 3 times too large."}, "notes": ["The gradients are for atoms at rest. Vzz is the tensor's principal value of largest size. A coupling is the size of eQVzz/h, for the isotope's tabulated quadrupole moment Q (Stone, IAEA, INDC(NDS)-0833, 2021). A site's number counts its element's sites in the structure's order.", "The gradients are those of the magnetic state, whose order, uneven filling of the orbitals or slight distortion can give a site a gradient or an asymmetry that the structure's symmetry forbids. Where it makes a site's atoms differ, the largest is given. An NQR line leaves out the hyperfine field of that order, which would split it.", "The remaining notes are on the crystal's structure and ground state.", "The crystal's structure is within 0.1 Å of space group C2/m.", "In our tests on oxides, the gap in r²SCAN with a U missed measured ones by 0.5 eV on average, and was about as often too wide as too narrow.", "r²SCAN+U+rVV10 can choose the wrong magnetic order, or give one to a crystal that really has none.", "With a U, an order of the d orbitals can distort a crystal far more than it really does."], "caution": "Some of these results are doubtful; see the notes after them.", "values": {"sites": {"Co": {"Vzz_1e21_V_per_m2": 11.9, "asymmetry": 0.91, "Vzz_axis": "at 58° to its shortest bond (to O)", "isotope": "59Co", "quadrupole_coupling_size_MHz": 121, "highest_NQR_line_MHz": 23.6}, "Mn": {"Vzz_1e21_V_per_m2": 2.15, "asymmetry": 0.58, "isotope": "55Mn", "quadrupole_coupling_size_MHz": 17.2, "highest_NQR_line_MHz": 4.86}, "O1": {"Vzz_1e21_V_per_m2": -3.99, "asymmetry": 0.63, "isotope": "17O", "quadrupole_coupling_size_MHz": 2.47, "highest_NQR_line_MHz": 0.695}, "O2": {"Vzz_1e21_V_per_m2": -2.88, "asymmetry": 0.07, "isotope": "17O", "quadrupole_coupling_size_MHz": 1.79, "highest_NQR_line_MHz": 0.535}, "O3": {"Vzz_1e21_V_per_m2": 3.65, "asymmetry": 0.85, "isotope": "17O", "quadrupole_coupling_size_MHz": 2.26, "highest_NQR_line_MHz": 0.612}}}, "structure": {"cell": {"a": 2.832, "b": 5.481, "c": 6.119, "alpha": 79.43, "beta": 76.64, "gamma": 89.3}, "sites": [["Co", "2i", 0.3342, 0.6643, 0.3344], ["Mn", "1a", 0, 0, 0], ["O", "2i", 0.1601, 0.109, 0.6788], ["O", "2i", 0.1714, 0.5619, 0.6499], ["O", "2i", 0.4977, 0.7674, 0.0162]], "relaxed_in": "r²SCAN+U+rVV10 (U = 2.3 eV on Co and 1.7 eV on Mn)", "starting_structure": "a calculated one from the Alexandria database"}, "ground_state": {"method": "r²SCAN+U+rVV10", "program": "dft", "energy_above_hull_meV_per_atom": 164, "magnetic_order": "antiferromagnetic"}, "notes_on_the_results": {"notes": ["By Löwdin's projections, Co's d orbitals hold 7.06 electrons, and dxy + dx²−y² − (dxz + dyz)/2 − dz² is +0.32, with z along the axis of Vzz. These counts move charge from anions to cations, so they compare only between sites with like neighbours, and to about 0.03 electron. A positive imbalance makes Vzz more positive, but uneven p orbitals, which aren't counted, often outweigh it.", "Where the asymmetry is near 1, Vzz's sign and axis say little.", "The remaining notes are on the crystal's structure and ground state.", "The crystal's relaxation began in space group C2/m with 9 atoms in the primitive cell, and didn't keep that symmetry.", "The electrons with a U may settle in several states, and this is the lowest that a search found in this cell."]}, "run_times": {"this_property": ["r²SCAN+U+rVV10 single point with electric field gradients (18 atoms, 240 k-points, spin-polarised): 36 s on 16 vCPUs (AMD EPYC).", "r²SCAN+U+rVV10 single point (18 atoms, 240 k-points, spin-polarised): 39 s on 16 vCPUs (AMD EPYC).", "Together these used 20 vCPU-minutes."]}}